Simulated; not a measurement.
{"formula": "Cu2WS4", "space_group": "P-42m", "property": "band gap under pressure", "method": {"name": "r²SCAN+rVV10, from cells of slightly less and more volume with the shape and atoms relaxed, at 0 K", "program": "dft", "known_error": "In our tests of r²SCAN on nine mostly stiff crystals without moments, the gap's dE/d ln V was on average 1.0 eV from the measured one and its dE/dP 7 meV per GPa, though a soft crystal's error per GPa can be many times that."}, "notes": ["Its molecules, chains or layers are only weakly bound to one another, so the modulus, and any slope per GPa, is rough.", "The slopes leave out spin–orbit coupling, which can change them.", "The remaining notes are on the crystal's structure and ground state.", "r²SCAN+rVV10 puts Cu's and Ag's filled d levels too high, so such a compound's gap is typically 0.6 to 1.1 eV too narrow, and can close."], "caution": "Some of these results are doubtful; see the notes after them.", "values": {"gap_slope_with_pressure_meV_per_GPa": -85.5, "gap_slope_with_log_volume_eV": 1.97, "least_direct_gap_slope_with_log_volume_eV": 0.92, "hydrostatic_bulk_modulus_GPa": 23.0}, "structure": {"cell": {"a": 5.384, "c": 5.188}, "sites": [["Cu", "2e", 0.5, 0, 0], ["W", "1a", 0, 0, 0], ["S", "4n", 0.2394, 0.2394, 0.2487]], "relaxed_in": "r²SCAN+rVV10", "starting_structure": "a calculated one from the Materials Project"}, "ground_state": {"method": "r²SCAN+rVV10", "program": "dft", "energy_above_hull_meV_per_atom": 46, "band_gap_eV": 1.46, "band_gap_with_spin_orbit_eV": 1.43, "magnetic_order": "none"}, "notes_on_the_results": {"notes": ["With 2% less and more volume (steps of 0.02 in ln V), and the shape and atoms relaxed, the pressure changes by +0.50 and −0.42 GPa, which is a bulk modulus of 23.0 GPa. Each 1% of volume changes a by 0.12% and c by 0.75%.", "The r²SCAN+rVV10 gap changes by −40 meV when squeezed and by +39 meV when stretched, so dE/d ln V is 1.97 eV and dE/dP is −85.5 meV per GPa.", "The least direct gap changes by −20 meV when squeezed and by +17 meV when stretched, so its dE/d ln V is 0.92 eV and its dE/dP is −40.0 meV per GPa.", "A slope of under 1 eV in the volume is within the method's error, so even its sign is unsure.", "The remaining notes are on the crystal's structure and ground state.", "Another structure of this formula, a measured one (COD 7117863) in space group I-42m, lies 7 meV per atom below the crystal."]}, "run_times": {"this_property": ["r²SCAN+rVV10 relaxation in a fixed cell, 4 runs (7 atoms, 250 k-points): from 11 s (1 step) to 33 s (4 steps) on 4 vCPUs (AMD EPYC), summing to 82 s.", "r²SCAN+rVV10 relaxation in a fixed cell (7 atoms, 250 k-points, 2 steps): 7 s on 16 vCPUs (AMD EPYC).", "r²SCAN+rVV10 single point with band energies, 3 runs (7 atoms, 54 k-points, bands at 25 k-points): 8 s each on 4 vCPUs (AMD EPYC), summing to 24 s.", "Together these used 8.9 vCPU-minutes."]}}